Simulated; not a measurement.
{"fragment": "CCC", "formula": "C3", "face": "Al₃Ta(110)", "about": "Part of a network of reactions for the thermal atomic layer deposition of Al3Ta on itself. The slab was cut from the crystal at rev-vdW-DF2's lattice (a = 3.846, c = 8.550 Å), and is 8.1 Å thick, with its lowest 57% of atoms held and Al outermost. In rev-vdW-DF2 it had the lowest surface energy of 23 endings of 9 low-index faces that aren't polar, each in its smallest cell, at chemical potentials midway between those of the film's equilibria with its two neighbouring solids. In rev-vdW-DF2's tests of this slab with Cl, CO and an adatom, a finer k-mesh than the energies' moved an energy of adsorption by up to 0.01 eV (0.7%), a wider cell (where the site was the same) by 0.01 eV (0.6%), and more held layers by 0.04 eV (2.3%), where the percentages are of those energies' mean size.", "method": "Plane-wave PAW DFT. rev-vdW-DF2 made the structures and vibrations, from starts that learned potentials proposed, and r²SCAN+rVV10, optB88-vdW and RPBE are single points on those structures. optB88-vdW is close kin to rev-vdW-DF2, so their agreement shows little, and RPBE has no dispersion, so it binds large fragments too weakly. A star marks what is adsorbed. Each fragment is alone in its cell on a clean face, where a film that grows is crowded and rough. Energies are electronic, with no zero-point energy unless they say so. The slab is Al66Ta18, with its lowest 48 atoms held, in a cell of 1.40 nm² by 22.5 Å, with a dipole correction. Its k-mesh is 2×2 shifted for structures and 3×3 for energies, which are extrapolated from a Gaussian smearing of 0.2 eV. Each energy had a search for lower electronic states. rev-vdW-DF2's also tested for a magnet, and the other methods have spin only where it found one. Free molecules and solids were relaxed in rev-vdW-DF2 too, in cells and meshes of their own, and each method has one cutoff for them and the slab. Atoms count as bonded within 1.22 times the sum of their covalent radii plus 0.1 Å, and hollows of different stacking aren't told apart. Wavenumbers are with the slab held still, so by the reduced mass the stretch of a bond to one of its atoms is too low, by up to about half where that atom is much the lighter.", "search": "The learned potential PET-MAD relaxed 112 starts, which were made by docking it at random sites. It then tried 64 changes to the lowest. Another learned potential relaxed 144 more starts. DFT relaxed 2 of the proposed structures.", "known_errors": ["Against 9 binding energies of H, O and small molecules on Ru, Rh and Ir, derived from measurements, the mean absolute error was 0.33 eV (29% of the mean size) in rev-vdW-DF2, 0.49 (43%) in r²SCAN+rVV10, 0.33 (29%) in optB88-vdW and 0.29 (25%) in RPBE. In rev-vdW-DF2, all of them were too strong. RPBE's error is mostly that of NH₃ and two alkanes, which it binds too weakly or not at all. In rev-vdW-DF2, 7 differences between them of over 0.2 eV (0.61 on average) were 25% off, and 100% had the right sign. So rev-vdW-DF2 missed our pass mark (0.2 eV and 25%, with differences under 50% off and 85% right in sign). Trends between faces are barely tested. No measured case had a halogen, a precursor or a large ligand, or was on Mo or a compound.", "No measured case had B, Si, P, a bare cluster or a C–C scission, and the error in an energy of formation grows with each atom.", "A random 75 early fragments were searched again, about three times as hard and from another seed. In rev-vdW-DF2 that found a state over 0.1 eV lower (3% of a mean formation energy) in 6 of them, by at most 0.8 eV. The larger ones among them had had about 50 to 65 starts on PET-MAD, where later ones have 112."], "first_starts_that_became_something_else_on_PET-MAD": {"cyclo[CCC]*": 3}, "formation_energy_eV": {"reaction": "3 CH4(g) → CCC* + 6 H2(g)", "rev-vdW-DF2": 4.41, "r²SCAN+rVV10": 4.9, "optB88-vdW": 4.28, "RPBE": 5.29, "range": "1.01 eV, 21% of their mean size (0.62 eV without RPBE)", "signs": "agree"}, "formation_energy_per_atom_eV": {"rev-vdW-DF2": 1.47, "r²SCAN+rVV10": 1.63, "optB88-vdW": 1.43, "RPBE": 1.76}, "in_rev-vdW-DF2": {"bonded": "C to 2 Al and 1 Ta (×2); C to 1 Ta", "bonds_to_the_slab_Å": {"C1–Al(s)": [1.98, 1.98], "C1–Ta(s)": [2.54], "C2–Ta(s)": [2.39], "C3–Al(s)": [1.98, 1.98], "C3–Ta(s)": [2.54]}, "own_bonds_Å": {"C1–C2": 1.32, "C2–C3": 1.32}, "bader_charge_e": -2.89, "bader_charges_e": {"C1": -1.22, "C2": -0.46, "C3": -1.22}, "work_function_eV": {"clean": 4.01, "with_it": 4.13}, "d_band_centre_of_the_bonded_atoms_when_clean_eV": 0.47, "largest_move_of_a_slab_atom_Å": 0.18, "wavenumbers_cm-1": "254 369 371 417 466 517 634 1225 1731", "poses_and_their_eV_above_it_on_the_structures_mesh": [["C to 2 Al and 1 Ta (×2); C to 1 Ta", 0.0], ["C to 2 Al and 1 Ta (×2); C to 1 Al and 1 Ta", 1.25]], "structure_Å": "C1 0.00 0.00 0.99; C2 0.00 1.30 1.20; C3 0.00 2.60 0.99; Ta(s) 0.00 1.30 -1.19; Al(s) 1.50 -0.91 0.08; Al(s) -1.50 -0.91 0.08; Al(s) -1.50 3.51 0.08; Al(s) 1.50 3.51 0.08"}, "run_times": ["a search for a fragment's poses with the learned potential PET-MAD (87 atoms): 340 s on 16 vCPUs (Intel Xeon).", "relaxations with a learned potential, and not DFT (87 atoms): 15 s on one shared H100.", "rev-vdW-DF2 relaxation of a slab, 3 runs (84 to 87 atoms): 35 to 180 s each on 16 vCPUs (AMD EPYC, Intel Xeon).", "rev-vdW-DF2 single point on a slab, with a search for lower electronic states, 3 runs (84 to 87 atoms): 15 to 652 s each on 16 vCPUs (AMD EPYC, Intel Xeon).", "r²SCAN+rVV10 single point on a slab, with a search for lower electronic states, 2 runs (84 to 87 atoms): 89 to 169 s each on 16 vCPUs (AMD EPYC, Intel Xeon).", "optB88-vdW single point on a slab, with a search for lower electronic states, 2 runs (84 to 87 atoms): 36 to 43 s each on 16 vCPUs (AMD EPYC).", "RPBE single point on a slab, with a search for lower electronic states, 2 runs (84 to 87 atoms): 25 to 71 s each on 16 vCPUs (AMD EPYC).", "rev-vdW-DF2 force constants of an adsorbate by finite differences in the DFT code (87 atoms): 258 s on 16 vCPUs (AMD EPYC)."]}